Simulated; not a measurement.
{"material": "amorphous SiO₂/largely crystalline HfO₂ with an oxide layer of 50% W and 50% Zr", "family": "dipole layers between amorphous silica and largely crystalline hafnia", "design": {"dopant": "W", "codopant": "Zr", "share": 50}, "added_cations_1e14_per_cm2": {"W": 3.63, "Zr": 3.63}, "method": "Learned potentials made this structure. NEP89 quenched the two films, and PET-MAD relaxed them, and then, with every mass set to 25 u, melted the middle of the stack at 5000 K, held it at 3200 K for 4.5 ps, cooled it to 1400 K in 9 ps and then to 100 K, and relaxed it. r²SCAN at 500 eV (PAW, Γ point, dipole correction) then relaxed it for up to 12 steps, towards 0.12 eV/Å. Atoms tagged 0 stayed where the potentials put them, and those tagged 2 moved as one body. The undoped stacks' and crystalline oxides' values were calculated beforehand in the DFT code, with the same PAW files. A threshold shift is the vacuum step of a blank, which is the same stack with a layer of HfO₂, less this stack's.", "check_against_measurements": "This method missed its check: for six elements, differences between mean shifts were 0.32 V off, where 0.25 was allowed and predicting no change gives 0.44. That supports a large change's direction, and not its size. The other quantities are unchecked. No measured shift was compared for W. No measured shift was compared for Zr.", "limits": "There is no silicon channel, gate metal or fixed charge, and the layer was put at the interface by hand. The potentials have no explicit long-range electrostatics. PET-MAD's energies favour large dipoles more than r²SCAN's do, so it probably exaggerates differences between layers. The slab's free faces can set its gap. The melt's height is fixed by an assumed volume for each oxide, which the added thickness mostly repeats.", "note": "This is one small glass. Its step scatters from glass to glass by 0.6 to 1.2 V, depending on the layer, so only the mean of many is a prediction. A state's shares are as the DFT code divides it among the atoms, and another division would give other shares.", "zero_of_the_shifts": "The blank only adds HfO₂ to HfO₂, which should shift nothing, yet its vacuum step lies 0.26 ± 0.05 V from that of the stack with no layer, for an unknown cause. So the zero of these shifts is unsure by about that much, and those from the blank were mostly more negative than the measured ones. This layer's mean shift is negative from the blank and positive from the stack with no layer, so the calculation doesn't show which way it moves a threshold.", "threshold_shift_of_all_cells_V": {"mean": -0.053, "standard_error": 0.065, "cells": 128, "mean_from_the_stack_with_no_layer": 0.211}, "r2SCAN": {"vacuum_step_hafnia_less_silica_eV": -0.65, "slab_gap_eV": 2.922, "highest_filled_state_shares": {"O": 0.95, "Si": 0.0, "Hf": 0.05, "Zr": 0.0, "W": 0.0}, "lowest_empty_state_shares": {"O": 0.41, "Si": 0.0, "Hf": 0.01, "Zr": 0.03, "W": 0.54}, "threshold_shift_V": -0.938, "largest_force_left_eV_per_angstrom": 0.082, "dopants": {"W": {"effective_coordination_number": 4.65, "oxygen_bond_angstrom": 1.84, "share_of_its_oxygens_on_Si": 0.0, "share_of_its_oxygens_on_Hf": 0.44}, "Zr": {"effective_coordination_number": 5.77, "oxygen_bond_angstrom": 2.098, "share_of_its_oxygens_on_Si": 0.15, "share_of_its_oxygens_on_Hf": 0.4}}, "Si_O_Si_bridges": 47, "oxygens_on_one_Si": 2, "O_O_bonds": 0}, "structure_from_the_learned_potentials": {"cell_angstrom": [10.5, 10.5, 30.0], "elements": "O Si O O Si O O O O O O O Si Si O O Si Si O O Si O O O O O O Si Si O Si Si O Si Si Si O Si O O O Si Si O O O O O Si Si O O Si Si O O O O O O Si O O O O Si O O O O Si O O O O Hf O O Hf O O O O O O O Hf O O O O O O Hf O O O O Hf O O O Hf Hf O O Hf Hf O O O O O O O O Hf O Hf O Hf Hf O Hf O Hf O Hf O Hf Hf O Hf O O Hf O Hf Hf O O Hf O Hf Zr O O Zr W O O O W O O O Zr O O O Zr O O O O O O W W O O O", "tags": "1110101000100111000001001001111110110001010111110001001000010100101100101222221122111122212121221122121111222111111212221222212121112121222112111111111111111111111111111111", "positions_angstrom": [[2.849, 5.251, 10.279], [1.87, 8.1, 11.852], [7.834, 2.023, 12.091], [10.174, 3.996, 5.208], [4.889, 2.084, 11.358], [6.128, 1.006, 5.686], [5.799, 1.472, 10.221], [4.032, 7.667, 8.309], [0.287, 7.834, 7.524], [8.171, 8.088, 7.873], [4.538, 0.711, 12.211], [9.475, 1.37, 5.599], [5.433, 10.312, 6.58], [3.009, 3.869, 9.422], [9.776, 8.505, 9.858], [8.883, 10.26, 11.586], [9.619, 8.668, 8.274], [2.504, 10.096, 6.842], [2.319, 4.42, 5.586], [2.261, 8.677, 6.04], [0.765, 8.012, 5.979], [6.832, 7.103, 9.922], [1.303, 0.606, 6.469], [10.314, 9.224, 5.369], [8.298, 7.741, 11.961], [5.412, 8.695, 6.263], [7.575, 3.194, 5.51], [2.398, 5.182, 11.852], [4.483, 9.595, 11.802], [3.87, 2.945, 10.46], [6.751, 7.392, 11.524], [8.74, 1.263, 11.011], [10.047, 4.299, 9.881], [4.936, 7.294, 7.005], [5.294, 4.837, 12.932], [0.548, 3.25, 10.594], [6.409, 2.52, 7.812], [6.594, 1.3, 8.873], [6.242, 6.45, 7.452], [1.637, 2.998, 9.401], [8.523, 5.543, 8.432], [9.457, 8.776, 11.424], [10.264, 0.127, 6.253], [8.114, 1.231, 9.493], [1.312, 3.941, 11.885], [3.133, 8.946, 12.484], [6.112, 6.007, 12.152], [5.808, 8.648, 12.064], [9.132, 2.937, 5.916], [0.816, 5.0, 5.84], [6.099, 10.469, 8.063], [2.171, 8.023, 10.254], [6.217, 2.586, 6.187], [9.75, 4.507, 8.306], [1.768, 6.566, 12.354], [9.269, 3.171, 7.52], [0.504, 5.069, 7.438], [4.152, 6.164, 6.129], [0.719, 6.55, 5.276], [4.33, 9.5, 10.201], [3.755, 4.588, 6.359], [3.703, 4.999, 12.807], [2.544, 9.824, 8.434], [3.454, 4.271, 7.923], [0.402, 8.708, 12.174], [7.463, 6.754, 8.445], [5.957, 4.672, 14.401], [5.552, 3.242, 12.374], [3.888, 0.28, 6.439], [4.923, 3.544, 5.861], [3.274, 8.693, 9.294], [9.679, 10.195, 7.716], [8.949, 7.894, 17.452], [2.761, 2.445, 22.772], [0.035, 2.437, 22.967], [4.165, 7.686, 23.262], [2.793, 0.688, 24.723], [8.045, 0.689, 24.723], [7.715, 5.881, 20.738], [7.777, 3.657, 16.521], [0.029, 5.933, 22.971], [8.039, 4.188, 24.738], [8.478, 5.948, 15.819], [0.924, 9.095, 18.88], [3.95, 4.178, 21.084], [8.856, 0.772, 17.418], [9.412, 4.184, 23.262], [2.789, 4.185, 24.733], [0.354, 0.682, 24.782], [7.058, 9.72, 16.548], [2.752, 5.931, 22.775], [8.898, 5.915, 19.152], [8.002, 5.931, 22.777], [5.114, 4.217, 19.194], [8.012, 2.447, 22.777], [0.036, 9.432, 22.963], [3.775, 5.771, 19.057], [0.897, 6.383, 19.779], [1.503, 2.436, 24.354], [8.042, 7.684, 24.728], [9.098, 7.669, 21.121], [5.6, 7.691, 24.792], [4.91, 7.576, 19.339], [10.338, 4.454, 19.331], [6.179, 5.969, 18.374], [9.176, 4.244, 21.132], [4.165, 4.188, 23.262], [6.754, 2.439, 24.359], [5.281, 9.436, 22.97], [6.753, 0.776, 20.952], [5.319, 0.874, 17.494], [9.506, 2.607, 19.174], [3.168, 2.709, 14.542], [9.284, 0.835, 21.072], [1.676, 8.35, 16.139], [0.35, 7.685, 24.787], [5.3, 0.855, 19.55], [5.605, 0.688, 24.785], [9.417, 7.682, 23.259], [5.598, 4.188, 24.791], [7.493, 9.359, 20.768], [4.171, 0.69, 23.258], [2.79, 7.684, 24.73], [6.749, 5.937, 24.362], [5.286, 2.44, 22.969], [8.015, 2.446, 20.631], [5.278, 5.939, 22.976], [9.969, 7.742, 19.26], [2.759, 9.435, 22.774], [2.603, 5.808, 20.679], [6.468, 5.286, 16.392], [0.676, 0.254, 17.167], [1.502, 9.432, 24.354], [4.015, 0.844, 21.1], [8.011, 9.435, 22.775], [2.67, 2.333, 20.648], [0.348, 4.183, 24.788], [9.422, 0.684, 23.257], [6.752, 9.436, 24.356], [6.722, 2.334, 18.944], [9.07, 9.026, 14.921], [1.498, 5.932, 24.358], [3.846, 7.457, 21.02], [10.183, 0.583, 19.069], [9.866, 0.452, 15.604], [3.952, 2.492, 19.022], [5.866, 9.43, 19.411], [7.114, 1.535, 16.858], [2.154, 9.451, 17.349], [6.375, 7.248, 15.765], [6.61, 4.227, 20.608], [8.755, 3.963, 14.06], [9.494, 4.401, 15.767], [1.402, 1.182, 19.805], [10.411, 4.81, 17.322], [3.546, 8.624, 18.256], [7.245, 2.708, 13.856], [10.094, 2.599, 16.002], [1.494, 4.006, 20.362], [6.529, 7.486, 20.721], [4.101, 2.128, 16.449], [2.076, 2.821, 16.81], [8.85, 9.498, 19.37], [5.049, 3.951, 17.099], [0.87, 1.238, 14.404], [3.106, 0.254, 16.498], [5.782, 2.05, 15.265], [7.895, 8.272, 16.078], [1.475, 2.818, 15.128], [0.729, 4.47, 14.772], [8.141, 1.256, 14.928], [10.24, 1.923, 10.982]]}, "structure_after_r2SCAN": {"cell_angstrom": [10.5, 10.5, 30.0], "elements": "O Si O O Si O O O O O O O Si Si O O Si Si O O Si O O O O O O Si Si O Si Si O Si Si Si O Si O O O Si Si O O O O O Si Si O O Si Si O O O O O O Si O O O O Si O O O O Si O O O O Hf O O Hf O O O O O O O Hf O O O O O O Hf O O O O Hf O O O Hf Hf O O Hf Hf O O O O O O O O Hf O Hf O Hf Hf O Hf O Hf O Hf O Hf Hf O Hf O O Hf O Hf Hf O O Hf O Hf Zr O O Zr W O O O W O O O Zr O O O Zr O O O O O O W W O O O", "tags": "1110101000100111000001001001111110110001010111110001001000010100101100101222221122111122212121221122121111222111111212221222212121112121222112111111111111111111111111111111", "positions_angstrom": [[2.891, 5.195, 10.276], [1.86, 8.033, 11.834], [7.853, 2.009, 11.966], [10.174, 3.996, 5.208], [4.869, 2.015, 11.34], [6.128, 1.006, 5.686], [5.804, 1.417, 10.221], [4.032, 7.667, 8.309], [0.287, 7.834, 7.524], [8.171, 8.088, 7.873], [4.522, 0.648, 12.198], [9.475, 1.37, 5.599], [5.433, 10.312, 6.58], [3.016, 3.821, 9.406], [9.779, 8.465, 9.852], [8.889, 10.217, 11.548], [9.619, 8.668, 8.274], [2.504, 10.096, 6.842], [2.319, 4.42, 5.586], [2.261, 8.677, 6.04], [0.765, 8.012, 5.979], [6.82, 7.099, 9.909], [1.303, 0.606, 6.469], [10.314, 9.224, 5.369], [8.287, 7.695, 11.954], [5.412, 8.695, 6.263], [7.575, 3.194, 5.51], [2.423, 5.113, 11.84], [4.465, 9.532, 11.809], [3.841, 2.848, 10.423], [6.743, 7.349, 11.514], [8.772, 1.21, 10.94], [10.046, 4.264, 9.878], [4.936, 7.294, 7.005], [5.327, 4.754, 12.873], [0.558, 3.198, 10.551], [6.409, 2.52, 7.812], [6.594, 1.3, 8.873], [6.242, 6.45, 7.452], [1.629, 2.981, 9.339], [8.523, 5.543, 8.432], [9.449, 8.724, 11.416], [10.264, 0.127, 6.253], [8.126, 1.194, 9.437], [1.35, 3.858, 11.844], [3.115, 8.876, 12.478], [6.114, 5.949, 12.1], [5.793, 8.589, 12.062], [9.132, 2.937, 5.916], [0.816, 5.0, 5.84], [6.099, 10.469, 8.063], [2.156, 7.983, 10.235], [6.217, 2.586, 6.187], [9.75, 4.507, 8.306], [1.779, 6.496, 12.326], [9.269, 3.171, 7.52], [0.504, 5.069, 7.438], [4.152, 6.164, 6.129], [0.719, 6.55, 5.276], [4.316, 9.457, 10.21], [3.755, 4.588, 6.359], [3.73, 4.932, 12.793], [2.544, 9.824, 8.434], [3.454, 4.271, 7.923], [0.389, 8.631, 12.168], [7.463, 6.754, 8.445], [6.066, 4.563, 14.297], [5.572, 3.185, 12.293], [3.888, 0.28, 6.439], [4.923, 3.544, 5.861], [3.257, 8.678, 9.291], [9.679, 10.195, 7.716], [9.119, 7.765, 17.233], [2.921, 2.267, 22.576], [0.195, 2.258, 22.77], [4.325, 7.508, 23.066], [2.953, 0.51, 24.527], [8.205, 0.51, 24.527], [7.881, 5.71, 20.543], [7.937, 3.5, 16.292], [0.189, 5.755, 22.775], [8.199, 4.009, 24.542], [8.654, 5.796, 15.636], [1.085, 8.905, 18.631], [4.109, 3.998, 20.88], [9.028, 0.614, 17.188], [9.572, 4.005, 23.066], [2.949, 4.007, 24.536], [0.514, 0.503, 24.586], [7.185, 9.57, 16.345], [2.913, 5.752, 22.579], [9.059, 5.748, 18.946], [8.162, 5.753, 22.58], [5.25, 4.059, 19.015], [8.172, 2.269, 22.58], [0.196, 9.253, 22.767], [3.92, 5.609, 18.862], [1.053, 6.205, 19.593], [1.663, 2.258, 24.158], [8.202, 7.506, 24.531], [9.266, 7.489, 20.919], [5.761, 7.513, 24.596], [5.07, 7.419, 19.161], [10.502, 4.28, 19.147], [6.333, 5.828, 18.207], [9.334, 4.073, 20.932], [4.325, 4.009, 23.066], [6.914, 2.261, 24.163], [5.442, 9.258, 22.774], [6.92, 0.594, 20.775], [5.472, 0.696, 17.316], [9.676, 2.432, 18.975], [3.341, 2.576, 14.353], [9.46, 0.658, 20.866], [1.932, 8.125, 15.912], [0.511, 7.506, 24.591], [5.472, 0.661, 19.374], [5.765, 0.509, 24.588], [9.577, 7.504, 23.063], [5.758, 4.009, 24.595], [7.672, 9.182, 20.579], [4.331, 0.511, 23.062], [2.95, 7.506, 24.533], [6.909, 5.758, 24.166], [5.446, 2.262, 22.773], [8.194, 2.259, 20.432], [5.438, 5.761, 22.78], [10.132, 7.564, 19.051], [2.92, 9.256, 22.578], [2.757, 5.633, 20.49], [6.645, 5.151, 16.253], [0.831, 0.046, 16.903], [1.662, 9.253, 24.158], [4.17, 0.669, 20.899], [8.172, 9.256, 22.579], [2.827, 2.148, 20.442], [0.508, 4.005, 24.592], [9.582, 0.505, 23.061], [6.912, 9.258, 24.16], [6.917, 2.115, 18.75], [9.191, 8.902, 14.695], [1.658, 5.753, 24.162], [4.002, 7.287, 20.823], [10.351, 0.408, 18.827], [10.013, 0.324, 15.363], [4.109, 2.314, 18.812], [6.055, 9.254, 19.215], [7.268, 1.383, 16.686], [2.328, 9.266, 17.115], [6.542, 7.092, 15.581], [6.779, 4.053, 20.377], [8.931, 3.841, 13.86], [9.679, 4.265, 15.557], [1.584, 1.012, 19.535], [10.574, 4.625, 17.137], [3.716, 8.5, 18.081], [7.348, 2.643, 13.762], [10.26, 2.45, 15.777], [1.658, 3.827, 20.17], [6.692, 7.313, 20.535], [4.246, 1.957, 16.324], [2.22, 2.62, 16.608], [9.03, 9.329, 19.179], [5.241, 3.777, 16.941], [1.035, 1.097, 14.17], [3.272, 0.075, 16.272], [5.91, 1.906, 15.119], [8.046, 8.14, 15.874], [1.649, 2.66, 14.916], [0.921, 4.344, 14.612], [8.273, 1.138, 14.729], [10.279, 1.846, 10.909]]}, "run_times": ["melt and quench of 2 cells with the learned potential PET-MAD, 64 runs (172 atoms): 2,809 to 6,011 s each on 4 vCPUs (AMD EPYC, Intel Xeon).", "r²SCAN relaxation, 128 runs (172 atoms): 131 to 934 s each on 16 vCPUs (AMD EPYC, Intel Xeon).", "HSE06 single point, 4 runs (172 atoms): 763 to 1,164 s each on 16 vCPUs (Intel Xeon)."]}